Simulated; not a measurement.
{"formula": "La6CoIr2Pd", "space_group": "R3", "property": "plasma frequency and Fermi velocity", "method": {"name": "r²SCAN", "program": "The DFT code and BoltzTraP2 26.3.1", "known_error": "In our tests on 28 metals, its plasma frequencies missed the measured ones by 13% in the median and were mostly too high, most of all in the magnets Fe and FeSn, at 1.7 and 2.6 times the measured."}, "notes": ["BoltzTraP2 interpolated the bands from 980 irreducible k-points. The sums over the Fermi surface are at 300 K, without spin–orbit coupling. The plasma frequency is Drude's, unscreened. All electrons are taken to have one mean free path λ, which isn't calculated. Correlations that make electrons heavier are left out.", "The remaining notes are on the crystal's structure and ground state.", "r²SCAN puts the magnetic metals Cr, Fe and Co too low in energy beside many of their compounds, so one that has been made can seem unstable, most of all where that element is among its competing phases."], "structure": {"cell": {"a": 7.192, "c": 19.815}, "sites": [["La", "9b", 0.0036, 0.6557, 0], ["La", "9b", 0.0159, 0.3396, 0.1616], ["Co", "3a", 0, 0, 0.4081], ["Ir", "3a", 0, 0, 0.2467], ["Ir", "3a", 0, 0, 0.7535], ["Pd", "3a", 0, 0, 0.9108]], "relaxed_in": "r²SCAN", "starting_structure": "a calculated one from the Alexandria database"}, "values": {"plasma_frequency_eV": 2.17, "rms_fermi_velocity_1e5_m_per_s": 2.7, "resistivity_times_mean_free_path_1e-16_ohm_m2": 30.3, "lowest_plasma_frequency_eV": 2.08, "highest_plasma_frequency_eV": 2.34, "resistivity_times_mean_free_path_along_best_axis_1e-16_ohm_m2": 27.0, "resistivity_times_mean_free_path_along_worst_axis_1e-16_ohm_m2": 32.3}, "ground_state": {"method": "r²SCAN", "program": "dft", "energy_above_hull_meV_per_atom": 89, "magnetic_order": "none"}, "notes_on_the_results": {"notes": ["The plasma frequency is 2.08 eV in the ab plane and 2.34 along c, with a root mean square of 2.17. On their own k-mesh, these sums have 0.73 states per eV and atom at the Fermi level.", "The resistivity times λ is 32.3 × 10⁻¹⁶ Ω m² in the ab plane and 27.0 along c, with a harmonic mean of 30.3."]}, "run_times": {"this_property": ["r²SCAN single point with band energies, 7 runs (10 atoms, 196 k-points): from 19 s (bands at 56 k-points) to 94 s (bands at 980 k-points) on 16 vCPUs (AMD EPYC), summing to 6.4 min.", "BoltzTraP2, band interpolation and Boltzmann transport, 4 runs (10 atoms, 7 bands): from 2 s (56 irreducible k-points) to 7 s (980 irreducible k-points) on 4 vCPUs (AMD EPYC), summing to 14 s.", "Together these used 1.7 vCPU-hours."]}}